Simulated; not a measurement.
{"formula": "K3CeU3S8", "space_group": "R-3m", "property": "orbital make-up of the electronic states", "method": {"name": "r²SCAN+rVV10, with Löwdin's projections of the states", "program": "our DFT code", "known_error": "In our tests on 61 crystals, our DFT code and VASP agreed within 0.05 eV on a centre and 1 point on a share nine times in ten, but another choice of orbitals often changes a share by 10 to 60% of itself, and typically moves a centre by 0.1 eV, or by 0.3 for an early metal's d and 0.7 for a metal's p."}, "notes": ["Our DFT code projects the states on free atoms' orbitals, made orthogonal by Löwdin's method, and our own script averages over energy, so counts and shares are approximate.", "A shell's centre is the mean energy of the middle 80% of its filled states, over all its element's atoms, and its marks are the means around their 10% and 90% points. Its count includes its share of the bonds, so a formally empty shell has one too.", "Energies are from the Fermi level, and states are counted down to −12 eV, or −17 for K 3p, Ce 5d, U 6d and S 3p. A shell may have gaps between its marks, so its centre is a mean and needn't be a level. Weight in a distant band can pull a mark far out, and the centre too.", "In reality the 5f states of U are much changed by spin–orbit coupling and by correlation, which are left out, so their figures are only a rough guide.", "Densities of states are of both spins, and are converged to about 5%, except beside narrow peaks and in dips. Those at the Fermi level are averaged over about 0.1 eV, so beside a steep edge they take in its tail.", "The empty d shell of K isn't projected on, though those of Ca, Sr and Ba are. So the other atoms' figures take in part of that weight, and can read up to about a fifth higher than they would beside one of those three.", "The rest of the states lies in shells that aren't named, such as most elements' outer s, or in no orbital, as between the atoms. Most metals' empty p shells aren't projected on, so their neighbours' counts and shares take in part of that weight.", "The d shells of Ce and U are wide enough to take in part of the neighbours' states, so their weight in the filled states and at the Fermi level can be too high.", "These states are calculated without spin–orbit coupling, which would split Ce 4f.", "The remaining notes are on the crystal's structure and ground state.", "r²SCAN leaves the 4f electron of trivalent Ce at the Fermi level, which can make an insulator a metal. A partly filled 4f shell has several states in r²SCAN, and a calculation can end in one that is up to 0.1 eV per atom above the lowest.", "A partly filled 5f shell has several states in r²SCAN, and a calculation can end in one that is up to 0.1 eV per atom above the lowest, with another gap and another ranking of the magnetic orders.", "The ground state's moments on uranium are the spins alone, without the orbital moments that spin–orbit coupling brings. The real moments on uranium, and their order, may be quite different, or they may vanish.", "r²SCAN puts the filled 5f levels of uranium too high and the empty ones too low, which can close a gap, and then makes its magnetic order unreliable.", "r²SCAN+rVV10 can give a metal moments that are too large, or that the real one lacks, and can choose the wrong order."], "caution": "The crystal's structure or ground state is in some doubt; see the notes after the results.", "values": {"filled_shells": {"K 3p": {"electrons_per_atom": 6.0, "centre_eV": -14.93, "lower_mark_eV": -15.1, "upper_mark_eV": -14.7}, "Ce 5d": {"electrons_per_atom": 1.8, "centre_eV": null, "lower_mark_eV": null, "upper_mark_eV": -2.8}, "Ce 4f": {"electrons_per_atom": 1.2, "centre_eV": -0.66, "lower_mark_eV": -2.9, "upper_mark_eV": -0.1}, "U 6d": {"electrons_per_atom": 2.1, "centre_eV": null, "lower_mark_eV": null, "upper_mark_eV": -2.7}, "U 5f": {"electrons_per_atom": 3.0, "centre_eV": -0.82, "lower_mark_eV": -3.1, "upper_mark_eV": -0.2}, "S 3p": {"electrons_per_atom": 4.7, "centre_eV": -3.59, "lower_mark_eV": -4.6, "upper_mark_eV": -2.8}}, "states_at_the_fermi_level_per_eV_per_atom": 0.32, "mean_states_per_eV_per_atom_in_ranges_from_the_fermi_level": {"−1.5 to 0 eV": 0.4, "−0.3 to 0 eV": 0.45, "0 to 0.3 eV": 0.21, "0 to 1.5 eV": 1.11}, "shares_at_the_fermi_level_percent": {"U 5f": 68, "Ce 4f": 10, "S 3p": 9, "U 6d": 8, "Ce 5d": 2, "the rest": 3}, "states_at_the_fermi_level_per_eV_per_atom_of_its_element": {"Ce 5d": 0.11, "Ce 4f": 0.45, "U 6d": 0.13, "U 5f": 1.08, "S 3p": 0.056}}, "structure": {"cell": {"a": 8.232, "c": 21.885}, "sites": [["K", "9d", 0.5, 0, 0.5], ["Ce", "3a", 0, 0, 0], ["U", "9e", 0.5, 0, 0], ["S", "6c", 0, 0, 0.2648], ["S", "18h", 0.1634, 0.8366, 0.5988]], "relaxed_in": "r²SCAN+rVV10", "starting_structure": "a calculated one from the Alexandria database"}, "ground_state": {"method": "r²SCAN+rVV10", "program": "our DFT code", "energy_above_hull_meV_per_atom": 35, "magnetic_order": "ferromagnetic", "kind_of_order_is_decided_in_this_method": false}, "notes_on_the_results": {"notes": ["Part of Ce 5d lies far down, among the s bands, which pull its lower mark down to −12.8 eV, and can pull its centre too, which comes out at −4.68 eV, so neither is given as a value.", "Part of U 6d lies far down, among the s bands, which pull its lower mark down to −13.3 eV, and can pull its centre too, which comes out at −5.24 eV, so neither is given as a value.", "Within 1.5 eV of the Fermi level the density of states, per eV and atom and averaged over about 0.1 eV, is highest (2.75) at +1.40 eV. Unaveraged, it is under 0.002, as in a gap or a very light band, from about −2.38 to −0.83 eV.", "The remaining notes are on the crystal's structure and ground state.", "The magnetic order is undecided, since an order that lay near or below parallel spins in rougher runs has no final run on this structure.", "A distortion to a lower symmetry strains the crystal by up to 0.2%, which is averaged out in the structure that is given."]}, "run_times": {"this_property": ["Our DFT code, r²SCAN+rVV10 single point with density of states (15 atoms, 6×6×6 k-mesh, 10×10×10 k-mesh for the density of states, spin-polarised): 32 min on 16 vCPUs (Intel Xeon)."]}}